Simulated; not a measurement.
{"formula": "C10H15N5O2", "space_group": "P-1", "property": "refractive index and optical absorption", "method": {"name": "r²SCAN+rVV10 by independent particles, moved to HSE06's gap, without excitons, local fields, phonons or spin–orbit coupling", "program": "dft", "known_error": "In our tests on three crystals of molecules or rare-gas atoms the refractive index was 6 to 9% too high, partly because their relaxed cells are denser than the measured ones."}, "notes": ["Local fields, which are strong in a molecule or a molecular ion, would lower the index most along its bonds, and can halve the birefringence, though they hardly changed a carbonate's.", "The onsets rest on HSE06's gap, which is too narrow in such crystals, and leave out excitons, which lower a real edge and so take back much of that error, or reverse it. In our two tests, that gap lay 0.3 and 0.4 eV above the measured edge of absorption.", "The remaining notes are on the crystal's structure and ground state.", "In a crystal of molecules, the gap in r²SCAN+rVV10 was typically 35 to 45% narrower than by G₀W₀ in our tests."], "values": {"refractive_index_at_long_wavelengths": 1.69, "electronic_permittivity": 2.86, "refractive_index_at_589_nm": 1.73, "refractive_index_at_589_nm_by_polarisation": {"at 40° from a": 1.52, "at 15° from b": 1.76, "at 24° from c": 1.88}, "birefringence_at_long_wavelengths": 0.309, "birefringence_at_589_nm": 0.357, "abbe_number": 27, "onset_of_direct_absorption_at_1_per_μm_eV": 4.06, "onset_above_band_gap_eV": 0.1, "onset_of_direct_absorption_at_10_per_μm_eV": 4.27, "direct_absorption_at_589_nm_per_μm": 0, "efficiency_of_an_ideal_solar_cell_0.5_μm_thick_by_direct_absorption_percent": 0.0}, "structure": {"cell": {"a": 7.683, "b": 8.535, "c": 9.287, "alpha": 69.67, "beta": 72.64, "gamma": 85.24}, "sites": [["C", "2i", -0.0181, 0.221, 0.3182], ["C", "2i", 0.0874, 0.3214, 0.1472], ["C", "2i", 0.1662, 0.3678, 0.6159], ["C", "2i", 0.1674, 0.1889, 0.7234], ["C", "2i", 0.2347, 0.0467, 0.9702], ["C", "2i", 0.2834, 0.0766, 0.0999], ["C", "2i", 0.2804, 0.2586, 0.091], ["C", "2i", 0.3158, 0.7674, 0.2541], ["C", "2i", 0.3237, 0.9504, 0.2232], ["C", "2i", 0.4267, 0.1459, 0.31], ["H", "2i", 0.0469, 0.9063, 0.671], ["H", "2i", 0.0135, 0.3171, 0.0648], ["H", "2i", 0.0561, 0.2135, 0.4042], ["H", "2i", 0.0338, 0.1269, 0.7677], ["H", "2i", 0.0611, 0.4366, 0.6763], ["H", "2i", 0.1485, 0.7213, 0.6467], ["H", "2i", 0.1009, 0.4529, 0.1334], ["H", "2i", 0.1379, 0.3733, 0.5058], ["H", "2i", 0.2067, 0.7092, 0.3642], ["H", "2i", 0.2657, 0.1144, 0.6642], ["H", "2i", 0.2905, 0.7408, 0.1562], ["H", "2i", 0.2978, 0.43, 0.5832], ["H", "2i", 0.3472, 0.3395, 0.9696], ["H", "2i", 0.4116, 0.8957, 0.4318], ["H", "2i", 0.4429, 0.7104, 0.2747], ["O", "2i", 0.2116, 0.9136, 0.956], ["O", "2i", 0.2184, 0.1945, 0.8586], ["N", "2i", 0.381, 0.9868, 0.336], ["N", "2i", 0.3892, 0.272, 0.1912], ["N", "2i", 0.4517, 0.4151, 0.1915], ["N", "2i", 0.4744, 0.6267, 0.6934], ["N", "2i", 0.4874, 0.7945, 0.615]], "relaxed_in": "r²SCAN+rVV10", "starting_structure": "a measured one from the Crystallography Open Database"}, "ground_state": {"method": "r²SCAN+rVV10", "program": "dft", "energy_above_hull_meV_per_atom": 224, "magnetic_order": "none"}, "notes_on_the_results": {"notes": ["Every transition is moved up by 0.85 eV, which makes the least direct gap 3.99 eV, as in HSE06. The band gap in HSE06 is 3.95 eV, and without phonons nothing is absorbed between the two.", "The transition across r²SCAN+rVV10's least direct gap, at Γ, is forbidden or nearly so: its Kane energy 2|p|²/m is under 0.01 eV. The first transition at that point whose mean Kane energy is 1 eV or more lies 0.45 eV higher.", "Some polarisation reaches 1 per μm at 4.02 eV, and at 6.13 eV all of them do, a spread of 2.11 eV. The first polarisation lies at 20° from c and the last at 35° from a, 89° apart. In between, the strongest absorption falls back to 0.02 per μm, at 5.66 eV.", "Up to 11 eV, the mean ε₂, smoothed by 0.1 eV, has 6 peaks, of which the lowest in energy and the most prominent are 2.6 at 4.4 eV, 1.1 at 5.1 eV, 1.8 at 6.9 eV and 1.5 at 7.4 eV.", "The remaining notes are on the crystal's structure and ground state.", "Its volume ends 11% smaller than in the measured structure from which it began. The calculation leaves out thermal and zero-point expansion."]}, "run_times": {"this_property": ["HSE06 single point with band energies (64 atoms, 12 k-points, bands at 6 k-points): 31 s on 16 vCPUs (Intel Xeon).", "r²SCAN+rVV10 single point with independent-particle optics (64 atoms, 36 k-points, 234 bands, k·p interpolation between the k-points): 27 s on 16 vCPUs (AMD EPYC).", "r²SCAN+rVV10 single point with independent-particle optics (64 atoms, 36 k-points, 1 k-point for the optics, 86 empty bands): 18 s on 16 vCPUs (AMD EPYC).", "Together these used 20 vCPU-minutes."]}}